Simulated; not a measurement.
{"formula": "NiAl", "space_group": "Pm-3m", "property": "relaxed structure and ground state", "method": {"name": "PBE", "program": "VASP 6.6.1", "in_general": "The crystal is relaxed with density functional theory in VASP, a plane-wave PAW code, using PBE, a GGA functional, with spin. DFT starts from a learned potential's guess (PET-MAD or PET-OMat) where that lies near the starting structure, and from the starting structure too where the guess goes far. A few collinear magnetic orders are tried wherever a moment survives, and the relaxation keeps the starting symmetry unless such an order lowers it. All this is at 0 K, for perfectly ordered crystals, without zero-point energy, spin–orbit coupling, a Hubbard U or long-range dispersion forces. VASP gives the energies, forces and stresses, and our own optimiser moves the atoms and the cell, with the stress corrected for the finite cutoff."}, "values": {"volume_Å3_per_atom": 12.12, "density_g_per_cm3": 5.87, "formation_energy_eV_per_atom": -0.657, "band_gap_eV": 0.0, "magnetic_order": "none"}, "structure": {"cell": {"a": 2.894}, "sites": [["Ni", "1a", 0, 0, 0], ["Al", "1b", 0.5, 0.5, 0.5]], "relaxed_in": "PBE", "starting_structure": "a measured one from the Crystallography Open Database", "before_relaxation": {"space_group": "Pm-3m", "cell": {"a": 2.881}, "sites": [["Ni", "1a", 0, 0, 0], ["Al", "1b", 0.5, 0.5, 0.5]]}}, "measured": ["Measured at an unlisted temperature: a = 2.881 Å (Wyckoff, Crystal Structures, volume 1, 1963; COD 9008802). The relaxed volume is 1.4% larger."], "notes_on_the_results": {"notes": ["Relaxed NiAl: space group Pm-3m, 2 atoms in the primitive cell, 12.12 Å³ per atom, 5.87 g/cm³", "Neighbours: Ni has 8 Al at 2.51 Å and 6 Ni at 2.89 Å. Al has 8 Ni at 2.51 Å and 6 Al at 2.89 Å.", "Formation energy: −0.657 eV per atom, from ferromagnetic fcc Ni (space group Fm-3m) and fcc Al (space group Fm-3m).", "Magnetism: no moments. No lower state came from starting with parallel spins.", "Band gap (PBE): none, so it is a metal. The density of states at the Fermi level, averaged over about 0.1 eV, is 0.42 per eV per atom."]}, "run_times": {"this_calculation": ["VASP, PBE single point, 3 runs (2 atoms, light settings): from 5 s (1,458 k-points) to 15 s (1,458 k-points, spin-polarised) on 16 vCPUs, summing to 32 s.", "The learned potential PET-OMat, finite-difference Hessian to precondition DFT's relaxation, 2 runs (2 atoms): 9 to 10 s each on 4 vCPUs (AMD EPYC).", "VASP, PBE relaxation, 2 runs (2 atoms, 2 steps): 11 s (2,048 k-points) and 17 s (4,394 k-points) on 16 vCPUs (AMD EPYC).", "VASP, PBE single point with band energies (2 atoms, 2,048 k-points, bands at 176 k-points): 9 s on 16 vCPUs (Intel Xeon).", "Together these used 20 vCPU-minutes."]}}